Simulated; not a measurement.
{"formula": "SmTe", "space_group": "Fm-3m", "property": "the elastic constants, and the bulk, shear and Young's moduli", "method": {"name": "small strains, starting from the crystal as relaxed in LDA+U (U = 5 eV on Sm)", "program": "our DFT code", "run_in": "LDA+U", "as_run": ["Our DFT code strained the relaxed crystal, in LDA+U."], "in_general": "The cell is strained slightly along each independent direction, its atoms are relaxed, and the elastic constants are read from the stresses, in the ground state's own method and magnetic order. The moduli are Hill's means for a dense polycrystal at 0 K. They say how a perfect crystal gives at first, and nothing of when it yields or breaks. Our DFT code, VASP or ABINIT gives the forces and stresses, and our own scripts fit the constants to them. Outside our DFT code they also relax the atoms, and they correct VASP's stress for its cutoff.", "caveats": ["Its ground states have the 4f electrons of Sm in the valence, without multiplets, so a moment is a spin moment alone. The real Sm²⁺ ion has no moment in its ground state, since its orbital moment cancels its spin. So the magnetic order here isn't real, though in our tests with r²SCAN+U it moved the gap by 0.5 eV."]}, "notes": ["Our DFT code strained the relaxed crystal, in LDA+U."], "caution": "Some of these results are doubtful; see the notes after them.", "structure": {"cell": {"a": 6.42}, "sites": [["Sm", "4a", 0, 0, 0], ["Te", "4b", 0.5, 0.5, 0.5]], "relaxed_in": "LDA+U (U = 5 eV on Sm)", "starting_structure": "a measured one from the Crystallography Open Database"}, "values": {"bulk_modulus_in_GPa": 40, "shear_modulus_in_GPa": 27, "Young's_modulus_in_GPa": 66}, "notes_on_the_results": {"notes": ["Elastic constants in GPa (atoms relaxed under strains of about 2%): C₁₁ = 110, C₁₂ = 5.3, C₄₄ = 16.6.", "A polycrystal, by Hill's mean: bulk modulus 40.3 GPa, shear modulus 26.9 GPa, Young's modulus 66.0 GPa, Poisson's ratio 0.23. The crystal is so anisotropic that the mean is only a rough guide, since Reuss's and Voigt's bounds put the shear modulus between 22.8 and 30.9 GPa."]}, "run_times": {"this_calculation": ["Our DFT code, LDA+U relaxation in a fixed cell for the elastic constants, 2 runs (2 atoms, 18×18×18 k-mesh, spin-polarised, 1 step): 53 to 59 s each on 16 vCPUs (Intel Xeon).", "Our DFT code, LDA+U relaxation in a fixed cell for the elastic constants (2 atoms, 18×18×18 k-mesh, spin-polarised, 1 step): 14 s on 4 vCPUs (AMD EPYC).", "Together these used 31 vCPU-minutes."]}}